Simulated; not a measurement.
{"formula": "MgZrPd6", "space_group": "P4/mmm", "property": "relaxed structure and formation energy", "method": {"name": "r²SCAN", "program": "dft", "known_error": "On alloys and other crystals with few anions or none in our tests, it missed measured formation enthalpies by 0.05 eV per atom and volumes by 1.5% on average. Its competing phases and elements may have used any of our builds. Put on one zero, their energies agreed within 0.13 meV per atom in nine of ten, but about one magnetic run in fifty ended in another state."}, "notes": ["A learned potential took the relaxation's first steps, and DFT finished it. No distortion of lower symmetry was looked for, except any that an order of spins or orbitals brings, so the crystal may be unstable against one.", "The hull is built from a list of measured and predicted phases of these elements, in the same method. Most of those were relaxed by a learned potential and then loosely by DFT, which in a few left the potential's cell as it was.", "In our tests the cohesive energies of 22 transition metals missed by 0.4 eV per atom on average, and a compound carries its elements' errors in proportion.", "The states at the Fermi level are averaged over about 0.1 eV.", "A label such as Pd1 counts that element's sites, in the structure's order.", "The formation energy is relative to hcp Mg, ω-Zr (lower in r²SCAN than its usual form) and fcc Pd (ferromagnetic in r²SCAN, unlike the real metal; the moments lower that metal by about 10 meV per Pd atom)."], "structure": {"cell": {"a": 3.981, "c": 7.883}, "sites": [["Mg", "1a", 0, 0, 0], ["Zr", "1b", 0, 0, 0.5], ["Pd", "1c", 0.5, 0.5, 0], ["Pd", "1d", 0.5, 0.5, 0.5], ["Pd", "4i", 0, 0.5, 0.2494]], "relaxed_in": "r²SCAN", "before_relaxation": {"source": "a calculated one from the Alexandria database", "space_group": "P4/mmm", "cell": {"a": 4.016, "c": 7.957}, "sites": [["Mg", "1a", 0, 0, 0], ["Zr", "1b", 0, 0, 0.5], ["Pd", "1c", 0.5, 0.5, 0], ["Pd", "1d", 0.5, 0.5, 0.5], ["Pd", "4i", 0, 0.5, 0.2489]]}}, "values": {"formation_energy_eV_per_atom": -0.683, "energy_above_hull_meV_per_atom": 0, "cohesive_energy_eV_per_atom": 4.68, "band_gap_eV": 0.0, "states_at_fermi_level_per_eV_per_atom": 0.65, "unenhanced_sommerfeld_coefficient_mJ_per_K2_per_mol_of_atoms": 1.52, "density_g_per_cm3": 10.02, "volume_Å3_per_atom": 15.62, "magnetic_order": "none", "dimensions_of_bonding": 3, "is_polar": false, "nearest_neighbours_Å": {"Mg–Pd": 2.8, "Pd–Pd": 2.8, "Zr–Pd": 2.8}, "neighbours": {"Mg": "12 Pd (8 at 2.80 and 4 at 2.82 Å) [cuboctahedron]", "Zr": "12 Pd (8 at 2.80 and 4 at 2.82 Å) [cuboctahedron]", "Pd1": "8 Pd at 2.80 Å and 4 Mg at 2.82 Å [cuboctahedron]", "Pd2": "8 Pd at 2.80 Å and 4 Zr at 2.82 Å [cuboctahedron]", "Pd3": "2 Mg at 2.80 Å, 8 Pd (4 at 2.80 and 4 at 2.82 Å) and 2 Zr at 2.80 Å [cuboctahedron]"}, "shortest_distances_of_other_pairs_Å": {"Mg–Zr": 3.94, "Mg–Mg": 3.98, "Zr–Zr": 3.98}, "lowest_mixture_of_other_formulas": [{"formula": "MgZr2Pd9", "space_group": "P4/mmm", "share_of_atoms": 0.75, "formation_energy_eV_per_atom": -0.747, "structure_is_from": "Alexandria"}, {"formula": "MgPd3", "space_group": "I4/mmm", "share_of_atoms": 0.25, "formation_energy_eV_per_atom": -0.471, "structure_is_from": "the Materials Project"}], "energy_above_that_mixture_meV_per_atom": -5}, "notes_on_the_results": {"notes": ["Another structure of this formula, one built by analogy with a form of MgPd₆Al, in space group P4/mmm too, lies 4 meV per atom below the crystal, which counts as a tie, and has nearly the same volume.", "The relaxed crystal is itself among the listed phases, one from Alexandria.", "No lower state came from starting with parallel spins."]}, "run_times": {"relaxation_and_ground_state": ["The learned potential PET-MAD, first guess at the structure, which DFT may not use (8 atoms): 17 s on 4 vCPUs (AMD EPYC).", "r²SCAN single point, 5 runs (8 atoms): from 7 s (294 k-points, light settings) to 13 s (810 k-points) on 4 vCPUs (AMD EPYC), summing to 54 s.", "r²SCAN relaxation (8 atoms, 294 k-points, 5 steps): 13 s on 4 vCPUs (AMD EPYC).", "r²SCAN single point with band energies (8 atoms, 384 k-points, bands at 178 k-points): 19 s on 4 vCPUs (AMD EPYC).", "Together these used 6.9 vCPU-minutes."]}}